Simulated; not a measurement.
{"formula": "Ti3Ru2Au", "space_group": "P4/mmm", "property": "Mössbauer parameters", "of": {"nucleus": "197Au"}, "method": {"name": "r²SCAN", "program": "dft", "known_error": "Those of linear gold(I) were 11 to 38% too small, and those of square-planar gold(III) up to 1.9 mm/s off, most of all where the measured one is near zero."}, "notes": ["Spin–orbit coupling is left out, which can move the gradients at and beside Au. In our tests it moved some heavy elements' by next to nothing, and Bi's in Bi₂Se₃ by over half.", "The line was fitted to shifts from −1.47 to +2.45 mm/s, so one outside that range may be further off."], "values": {"sites": {"Au": {"isomer_shift_mm_per_s": null, "quadrupole_splitting_mm_per_s": -0.27, "Vzz_1e21_V_per_m2": -2.56, "asymmetry": 0, "Vzz_axis": "along c"}}}, "structure": {"cell": {"a": 3.054, "c": 9.851}, "sites": [["Ti", "1a", 0, 0, 0], ["Ti", "2g", 0, 0, 0.3114], ["Ru", "2h", 0.5, 0.5, 0.1576], ["Au", "1d", 0.5, 0.5, 0.5]], "relaxed_in": "r²SCAN", "starting_structure": "a calculated one from the Alexandria database"}, "ground_state": {"method": "r²SCAN", "program": "dft", "energy_above_hull_meV_per_atom": 77, "magnetic_order": "none"}, "notes_on_the_results": {"notes": ["The parameters are for atoms at rest. Velocities are for the γ ray of 77.3 keV. The splitting has the sign of eQVzz, for the ground level's tabulated quadrupole moment Q of +547 mb (Stone, IAEA, INDC(NDS)-0833, 2021).", "At Au the isomer shift comes out as +4.66 mm/s.", "By Löwdin's projections in the DFT code, Au's d orbitals hold 9.59 electrons, and dxy + dx²−y² − (dxz + dyz)/2 − dz² is +0.01, with z along the axis of Vzz. These counts move charge from anions to cations, so they compare only between sites with like neighbours, and to about 0.03 electron. A positive imbalance makes Vzz more positive, but uneven p orbitals, which aren't counted, often outweigh it.", "The isomer shift is against a source in Pt, from the density at the nucleus by a straight line that is fitted to the measured shifts of 12 sites. It misses those by nearly a fifth of their range, so the shift isn't given as a value."]}, "run_times": {"this_property": ["r²SCAN single point with electric field gradients (6 atoms, 4,332 k-points): 85 s on 4 vCPUs (Intel Xeon).", "r²SCAN single point with electric field gradients on a coarser k-mesh as a check (6 atoms, 2,048 k-points): 12 s on 4 vCPUs (Intel Xeon).", "r²SCAN single point (6 atoms, 972 k-points): 16 s on 4 vCPUs (AMD EPYC).", "Together these used 7.5 vCPU-minutes."]}}